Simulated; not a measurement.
{"formula": "La2Rh4Sn3Ge", "space_group": "P-4m2", "property": "orbital make-up of the electronic states", "method": {"name": "r²SCAN, with Löwdin's projections of the states", "program": "our DFT code", "known_error": "In our tests on 61 crystals, our DFT code and VASP agreed within 0.05 eV on a centre and 1 point on a share nine times in ten, but another choice of orbitals often changes a share by 10 to 60% of itself, and typically moves a centre by 0.1 eV, or by 0.3 for an early metal's d and 0.7 for a metal's p."}, "notes": ["Our DFT code projects the states on free atoms' orbitals, made orthogonal by Löwdin's method, and our own script averages over energy, so counts and shares are approximate.", "A shell's centre is the mean energy of the middle 80% of its filled states, over all its element's atoms, and its marks are the means around their 10% and 90% points. Its count includes its share of the bonds, so a formally empty shell has one too.", "Energies are from the Fermi level, and states are counted down to −12 eV, or −17 for La 5d, Sn 5s, Sn 5p, Ge 4s and Ge 4p. A shell may have gaps between its marks, so its centre is a mean and needn't be a level. Weight in a distant band can pull a mark far out, and the centre too.", "Densities of states are of both spins, and are converged to about 5%, except beside narrow peaks and in dips. Those at the Fermi level are averaged over about 0.1 eV, so beside a steep edge they take in its tail.", "The rest of the states lies in shells that aren't named, such as most elements' outer s, or in no orbital, as between the atoms. Most metals' empty p shells aren't projected on, so their neighbours' counts and shares take in part of that weight.", "The d shell of La is wide enough to take in part of the neighbours' states, so its weight in the filled states and at the Fermi level can be too high.", "The f shell of La is empty in the free atom, so its count is mixed in from other states, and its weight in the filled states and at the Fermi level depends much on the projection.", "These states are calculated without spin–orbit coupling, which would split Sn 5p."], "values": {"filled_shells": {"La 5d": {"electrons_per_atom": 2.0, "centre_eV": -2.39, "lower_mark_eV": -6.9, "upper_mark_eV": -0.3}, "La 4f": {"electrons_per_atom": 0.2, "centre_eV": -1.66, "lower_mark_eV": -4.5, "upper_mark_eV": -0.2}, "Rh 4d": {"electrons_per_atom": 8.4, "centre_eV": -2.45, "lower_mark_eV": -4.1, "upper_mark_eV": -1.2}, "Sn 5s": {"electrons_per_atom": 1.3, "centre_eV": -7.9, "lower_mark_eV": -9.0, "upper_mark_eV": -4.1}, "Sn 5p": {"electrons_per_atom": 2.6, "centre_eV": -3.04, "lower_mark_eV": -4.8, "upper_mark_eV": -0.6}, "Ge 4s": {"electrons_per_atom": 1.4, "centre_eV": -8.76, "lower_mark_eV": -10.1, "upper_mark_eV": -4.2}, "Ge 4p": {"electrons_per_atom": 2.7, "centre_eV": -3.06, "lower_mark_eV": -5.9, "upper_mark_eV": -0.4}}, "states_at_the_fermi_level_per_eV_per_atom": 0.6, "mean_states_per_eV_per_atom_in_ranges_from_the_fermi_level": {"−1.5 to 0 eV": 0.63, "−0.3 to 0 eV": 0.6, "0 to 0.3 eV": 0.56, "0 to 1.5 eV": 0.51}, "shares_at_the_fermi_level_percent": {"Rh 4d": 33, "La 5d": 26, "Sn 5p": 20, "Ge 4p": 8, "La 4f": 3, "Sn 5s": 3, "the rest": 6}, "states_at_the_fermi_level_per_eV_per_atom_of_its_element": {"La 5d": 0.77, "La 4f": 0.09, "Rh 4d": 0.5, "Sn 5s": 0.054, "Sn 5p": 0.41, "Ge 4s": 0.028, "Ge 4p": 0.49}}, "structure": {"cell": {"a": 4.475, "c": 10.549}, "sites": [["La", "2g", 0, 0.5, 0.2582], ["Rh", "1a", 0, 0, 0], ["Rh", "1b", 0.5, 0.5, 0], ["Rh", "2g", 0, 0.5, 0.6223], ["Sn", "1c", 0.5, 0.5, 0.5], ["Sn", "2g", 0, 0.5, 0.8693], ["Ge", "1d", 0, 0, 0.5]], "relaxed_in": "r²SCAN", "starting_structure": "a calculated one from the Alexandria database"}, "ground_state": {"method": "r²SCAN", "program": "our DFT code", "energy_above_hull_meV_per_atom": 42, "magnetic_order": "none"}, "notes_on_the_results": {"notes": ["Within 1.5 eV of the Fermi level the density of states, per eV and atom and averaged over about 0.1 eV, is highest (1.03) at the lower end of that range. Within 1.5 eV of the Fermi level it is lowest (0.37) at +0.95 eV."]}, "run_times": {"this_property": ["Our DFT code, r²SCAN single point with density of states (10 atoms, 256 k-points, 1,575-point k-mesh for the density of states): 39 s on 16 vCPUs (AMD EPYC)."]}}